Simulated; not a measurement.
{"formula": "NaLiSi2O5·2H2O", "space_group": "C2/c", "property": "electronic permittivity and Born charges", "method": {"name": "HSE06 perturbation theory, with the ions held, on the structure from r²SCAN", "program": "dft", "known_error": "In our tests of HSE06 on 19 crystals without moments, the electronic permittivity was typically 2% from the measured one, and at worst 35% too low, but no tested crystal was molecular or hydrogen-bonded."}, "notes": ["The indices and the reflectance, at normal incidence, hold well below the gap and above the vibrations, and the polarisability is by Clausius and Mossotti's relation. A single permittivity is a mean over directions, and the single index and the reflectance follow from the mean electronic permittivity. The principal indices are listed lowest first, and the birefringence is their spread.", "Tensors have x along a and y in the plane of a and b, and a Born tensor is that of the atom at its site's listed position, with a row for each direction of the field. An element's sites are numbered in the structure's order.", "The structure's stability wasn't tested in HSE06.", "The remaining notes are on the crystal's structure and ground state.", "The gap in r²SCAN is typically 20 to 30% too narrow, by our tests."], "values": {"electronic_permittivity": 2.28, "refractive_index": 1.51, "principal_refractive_indices": [1.509, 1.51, 1.513], "birefringence": 0.004, "reflectance_below_the_gap": 0.041, "electronic_polarisability_Å3_per_formula_unit": 10.6, "electronic_permittivity_tensor": [[2.28, 0, 0], [0, 2.28, 0], [0, 0, 2.29]], "born_charges_e": [{"site": "Na", "mean": 1.11, "tensor": [[1.13, 0, 0.05], [0, 1.13, 0], [0.02, 0, 1.07]]}, {"site": "Li", "mean": 1.01, "tensor": [[1.19, 0, 0.02], [0, 0.85, 0], [0.05, 0, 1.0]]}, {"site": "H1", "mean": 0.53, "tensor": [[0.35, -0.01, -0.03], [0.03, 0.68, 0.28], [0.01, 0.27, 0.58]]}, {"site": "H2", "mean": 0.52, "tensor": [[0.69, 0.16, 0.2], [0.19, 0.39, 0.07], [0.22, 0.05, 0.48]]}, {"site": "Si", "mean": 3.13, "tensor": [[2.96, 0.23, -0.17], [0.15, 3.2, -0.21], [-0.25, 0.09, 3.25]]}, {"site": "O1", "mean": -1.78, "tensor": [[-1.76, -0.95, 0.26], [-1.09, -2.42, 0.32], [0.29, 0.24, -1.16]]}, {"site": "O2", "mean": -1.63, "tensor": [[-1.95, 0.02, -0.07], [0.05, -1.45, -0.12], [-0.06, -0.14, -1.49]]}, {"site": "O3", "mean": -1.0, "tensor": [[-0.97, -0.1, -0.07], [-0.15, -1.02, -0.16], [-0.11, -0.12, -1.01]]}, {"site": "O4", "mean": -1.73, "tensor": [[-1.35, -0.21, -0.02], [-0.25, -1.58, 0.63], [0.02, 0.64, -2.27]]}]}, "measured": ["Measured: refractive index 1.515 (silinaite, at 589 nm, least principal value)."], "structure": {"cell": {"a": 14.35, "b": 8.283, "c": 5.031, "beta": 97.24}, "sites": [["Na", "4e", 0, 0.6416, 0.25], ["Li", "4e", 0, 0.0079, 0.25], ["H", "8f", 0.0847, 0.3051, 0.2692], ["H", "8f", 0.1566, 0.3967, 0.4733], ["Si", "8f", 0.1862, 0.0977, 0.0606], ["O", "4c", 0.25, 0.25, 0], ["O", "8f", 0.0761, 0.1299, 0.0131], ["O", "8f", 0.0905, 0.3916, 0.4021], ["O", "8f", 0.2199, 0.0498, 0.3754]], "relaxed_in": "r²SCAN", "starting_structure": "a measured one from the Crystallography Open Database"}, "ground_state": {"method": "r²SCAN", "program": "dft", "energy_above_hull_meV_per_atom": 0, "magnetic_order": "none"}, "run_times": {"this_property": ["HSE06 single point (30 atoms, 9 k-points): 12 s on 16 vCPUs (AMD EPYC).", "HSE06 DFPT permittivity and Born charges with their ground state (30 atoms, 9 k-points, further k-points of its own for the field's response): 53 s on 16 vCPUs (AMD EPYC).", "Together these used 17 vCPU-minutes."]}}